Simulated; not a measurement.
{"formula": "Mg2Au", "space_group": "P-62m", "property": "relaxed structure and formation energy", "method": {"name": "r²SCAN", "program": "our DFT code", "known_error": "On alloys and other crystals with few anions or none in our tests, it missed measured formation enthalpies by 0.05 eV per atom and volumes by 1.5% on average."}, "notes": ["DFT took every step of the relaxation. No distortion of lower symmetry was looked for, except any that an order of spins or orbitals brings, so the crystal may be unstable against one.", "The values with spin–orbit coupling rest on a further run, with no atom moved. All the others leave it out. In our tests on six compounds, our DFT code and VASP differed by 0.01 eV per atom on average in the coupling's effect on the formation energy.", "The hull is built from a list of measured and predicted phases of these elements, in the same method. Most of those were relaxed by a learned potential and then loosely by DFT, which in a few left the potential's cell as it was.", "In our tests the cohesive energies of 22 transition metals missed by 0.4 eV per atom on average, and a compound carries its elements' errors in proportion.", "The states at the Fermi level are averaged over about 0.1 eV.", "A label such as Mg1 counts that element's sites, in the structure's order.", "The formation energy is relative to hcp Mg and fcc Au."], "caution": "Some of these results are doubtful; see the notes after them.", "values": {"formation_energy_eV_per_atom": -0.499, "energy_above_hull_meV_per_atom": 14, "cohesive_energy_eV_per_atom": 2.78, "band_gap_eV": 0.0, "states_at_fermi_level_per_eV_per_atom": 0.27, "unenhanced_sommerfeld_coefficient_mJ_per_K2_per_mol_of_atoms": 0.63, "density_g_per_cm3": 6.94, "volume_Å3_per_atom": 19.58, "magnetic_order": "none", "formation_energy_with_spin_orbit_eV_per_atom": -0.514, "band_gap_with_spin_orbit_eV": 0.0, "states_at_fermi_level_with_spin_orbit_per_eV_per_atom": 0.27, "dimensions_of_bonding": 3, "is_polar": false, "nearest_neighbours_Å": {"Mg–Au": 2.7}, "neighbours": {"Mg1": "5 Au (1 at 2.90 and 4 at 2.94 Å) and 6 Mg (2 at 3.13 and 4 at 3.22 Å)", "Mg2": "4 Au (2 at 2.70 and 2 at 2.71 Å) and 8 Mg (2 at 3.13, 2 at 3.19 and 4 at 3.22 Å)", "Au1": "9 Mg (6 at 2.70 and 3 at 2.90 Å) [tricapped trigonal prism]", "Au2": "9 Mg (3 at 2.71 and 6 at 2.94 Å)"}, "shortest_distances_of_other_pairs_Å": {"Au–Au": 3.95}, "lowest_mixture_of_other_formulas": [{"formula": "Mg5Au3", "space_group": "I4/mcm", "share_of_atoms": 0.667, "formation_energy_eV_per_atom": -0.542, "structure_is_from": "Alexandria"}, {"formula": "Mg3Au", "space_group": "P6_3cm", "share_of_atoms": 0.333, "formation_energy_eV_per_atom": -0.434, "structure_is_from": "the Materials Project"}], "energy_above_that_mixture_meV_per_atom": 7}, "measured": ["Measured on Mg2Au (Pnma): volume 18.99 Å³/atom (diffraction).", "Measured on Mg2Au (Pnma): volume 19.01 Å³/atom (diffraction)."], "structure": {"cell": {"a": 7.178, "c": 3.949}, "sites": [["Mg", "3f", 0.4045, 0, 0], ["Mg", "3g", 0.7432, 0, 0.5], ["Au", "1a", 0, 0, 0], ["Au", "2d", "1/3", "2/3", 0.5]], "relaxed_in": "r²SCAN", "before_relaxation": {"source": "a calculated one from the Alexandria database", "space_group": "P-62m", "cell": {"a": 7.176, "c": 4.067}, "sites": [["Mg", "3f", 0.4091, 0, 0], ["Mg", "3g", 0.7442, 0, 0.5], ["Au", "1a", 0, 0, 0], ["Au", "2d", "1/3", "2/3", 0.5]]}}, "notes_on_the_results": {"notes": ["Started from a learned potential's guess instead, DFT relaxes the crystal into another form, which isn't clearly lower.", "The crystal lies 14 meV per atom above another structure of this formula, a measured one (COD 1510233) in space group Pnma. That structure has a formation energy of −0.512 eV per atom and 19.1 Å³ per atom, and is listed with 36 atoms in its primitive cell. On its own mesh of k-points, that structure's gap is zero in r²SCAN.", "No lower state came from starting with parallel spins."]}, "run_times": {"relaxation_and_ground_state": ["The learned potential PET-MAD, first guess at the structure, which DFT may not use (9 atoms): 14 s on 4 vCPUs (AMD EPYC).", "Our DFT code, r²SCAN single point, 10 runs (9 atoms): from 13 s (225 k-points, light settings) to 85 s (250 k-points, spin-polarised, light settings) on 4 vCPUs (AMD EPYC), summing to 7.0 min.", "Our DFT code, r²SCAN relaxation, 3 runs (9 atoms): from 15 s (112 k-points, 4 steps) to 33 s (243 k-points, 5 steps) on 4 vCPUs (AMD EPYC), summing to 74 s.", "Our DFT code, r²SCAN single point with band energies (9 atoms, 360 k-points, bands at 128 k-points): 14 s on 16 vCPUs (AMD EPYC).", "Our DFT code, r²SCAN single point with density of states (9 atoms, 128 k-points, 1,024-point k-mesh for the density of states): 34 s on 4 vCPUs (AMD EPYC).", "Our DFT code, r²SCAN+SOC single point with density of states (9 atoms, 128 k-points, 1,024-point k-mesh for the density of states): 39 s on 16 vCPUs (AMD EPYC).", "Together these used 50 vCPU-minutes."]}}